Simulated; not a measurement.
{"fragment": "HCOOH", "formula": "CH2O2", "covered_by": "Me-amd*, 5 in the cell, or 3.1 a nm²", "abbreviations": {"Me-amd": "N,N'-dimethylacetamidinate, C4H9N2"}, "face": "Ru(0001)", "about": "Part of a network of reactions for the thermal atomic layer deposition of Ru on itself. The slab was cut from the crystal at rev-vdW-DF2's lattice (a = 2.711, c = 4.276 Å), and is 6.4 Å thick, with its lowest 50% of atoms held. In rev-vdW-DF2's tests of this slab with Cl, CO and an adatom, a finer k-mesh than the energies' moved an energy of adsorption by up to 0.01 eV (0.5%), a wider cell (where the site was the same) by 0.01 eV (0.6%), and more held layers by 0.07 eV (3.3%), where the percentages are of those energies' mean size.", "method": "Plane-wave PAW DFT in our DFT code. rev-vdW-DF2 made the structures and vibrations, from starts that learned potentials proposed, and r²SCAN+rVV10, optB88-vdW and RPBE are single points on those structures. optB88-vdW is close kin to rev-vdW-DF2, so their agreement shows little. RPBE has no dispersion, so it binds large fragments too weakly, to the slab and to each other. A star marks what is adsorbed. Energies are electronic, with no zero-point energy unless they say so. PET-MAD ran with D3 dispersion. The slab is Ru100, with its lowest 50 atoms held, in a cell of 1.59 nm² by 25 Å, with a dipole correction. Its k-mesh is 2×2 shifted for structures and 3×3 shifted for energies, which are extrapolated from a Gaussian smearing of 0.2 eV. Each energy had a search for lower electronic states. rev-vdW-DF2's also tested for a magnet, and the other methods have spin only where it found one. In a bond or a structure the slab's atoms are marked (s) and the layer's (l), and z is from the slab's highest atom under the layer alone. Atoms count as bonded within 1.22 times the sum of their covalent radii plus 0.1 Å, and hollows of different stacking aren't told apart. Wavenumbers are with the slab held still, so by the reduced mass the stretch of a bond to one of its atoms is too low, by up to about half where that atom is much the lighter. The layer is held still too, so the stretch of a heavy atom's bond to one of its light atoms can be several times too low. The layer's copies are spectators, and whatever the equation names is added to them. Every structure has that same count, which stay whole on the slab but are arranged anew, and its energy is taken against the layer alone, as its own search arranged it, which needn't be the lowest way. What is added can squeeze the spectators into the rest of a small cell, which can cost more than on a wide face at this coverage. Only a metal atom that is added, bare or in a complex, may bond to spectators, and not if one of its ligands is their like. Any other bond to one counts as another species, and so as another step. Whether such a layer would form, or last at a process's temperature, isn't tested here.", "the_layer_alone_in_rev-vdW-DF2": {"copies_by_their_bonds": {"N to 1 Ru (×2)": 3, "N to 1 Ru; N to 2 Ru": 2}}, "known_errors": ["Against 9 binding energies of H, O and small molecules on Ru, Rh and Ir, derived from measurements, the mean absolute error was 0.33 eV (29% of the mean size) in rev-vdW-DF2, 0.49 (43%) in r²SCAN+rVV10, 0.33 (29%) in optB88-vdW and 0.29 (25%) in RPBE. In rev-vdW-DF2, all of them were too strong. RPBE's error is mostly that of NH₃ and two alkanes, which it binds too weakly or not at all. In rev-vdW-DF2, 7 differences between them of over 0.2 eV (0.61 on average) were 25% off, and 100% had the right sign. So rev-vdW-DF2 missed our pass mark (0.2 eV and 25%, with differences under 50% off and 85% right in sign). Trends between faces are barely tested. No measured case had a halogen, a precursor or a large ligand, or was on Mo or a compound.", "That check is of clean faces. Among spectators only two values were checked, water's binding among O on Ru and CO's barrier to burning among O on Rh (with 0.44 of a layer, against the measured 0.5), and the mean absolute error was 0.18 eV (20% of the mean size) in rev-vdW-DF2, 0.33 (37%) in r²SCAN+rVV10, 0.18 (21%) in optB88-vdW and 0.27 (30%) in RPBE. These are too few for a pass.", "A lower arrangement may exist. A fragment that is no step's reactant has seldom had such a start.", "Of 161 random states and tops on covered faces, a search twice as long from another seed found one lower by over 0.1 eV for 29 (18%), by 1.12 eV at most, and only a higher one for 25. It found one for 1 of the 2 that had none.", "In 14 random cases with no spin in the narrower cells, VASP's r²SCAN+rVV10 gave the saddles' heights over their two ends within 0.008 eV of this program's on average (1.0% of their mean size), and 0.04 eV at worst."], "search": "The learned potential PET-MAD relaxed 73 starts, and then 32 changes to the lowest. Some were set aside, as it broke up (4 starts); it bonded to a spectator (2 starts). Another learned potential relaxed the lowest again. DFT relaxed 4 of the proposed structures.", "reaction": "HCOOH(g) → HCOOH*", "its_energy_eV": {"covered": {"rev-vdW-DF2": -0.46, "r²SCAN+rVV10": -0.58, "optB88-vdW": -0.58, "RPBE": 0.52, "range": "1.10 eV, 206% of their mean size (0.12 eV without RPBE)", "signs": "differ, but only by RPBE's"}, "clean": {"rev-vdW-DF2": -0.84, "r²SCAN+rVV10": -1.02, "optB88-vdW": -0.86, "RPBE": -0.19}}, "rise_from_the_clean_face_eV": {"rev-vdW-DF2": 0.38, "r²SCAN+rVV10": 0.44, "optB88-vdW": 0.29, "RPBE": 0.71, "range": "0.42 eV, 92% of their mean size (0.15 eV without RPBE)", "signs": "agree"}, "in_rev-vdW-DF2": {"bonded": "no bond to the slab", "bonded_on_the_clean_face": "O to 1 Ru", "bonds_to_the_slab_Å": "none, and the nearest contact is 2.53 Å", "own_bonds_Å": {"O1–C2": 1.22, "C2–H3": 1.12, "C2–O4": 1.33, "O4–H5": 1.02}, "bader_charge_e": -0.18, "bader_charges_e": {"O1": -1.16, "C2": 1.53, "H3": 0.07, "O4": -1.12, "H5": 0.5}, "work_function_eV": {"the_layer_alone": 2.63, "with_it": 3.2}, "wavenumbers_cm-1": "57 75 116 135 149 215 665 767 1019 1126 1246 1352 1710 2717 2790", "to_the_nearest_spectators_Å": ["O1–H(l) 2.21", "O4–H(l) 2.33", "O4–H(l) 2.41"], "structure_Å": "O1 0.00 0.00 4.64; C2 -0.36 -0.07 3.48; H3 0.33 -0.18 2.61; O4 -1.65 -0.03 3.13; H5 -1.72 -0.08 2.11; H(l) 1.92 1.09 4.58; H(l) -2.83 1.96 3.38; H(l) -2.92 -2.08 3.06"}, "notes": ["Some of the clean face's values are from a cell of another width.", "HCOOH* is bound differently on the clean face (O to 1 Ru), so the two faces' values are of unlike states."], "run_times": ["a search for a fragment's layers with the learned potential PET-MAD (220 atoms): 5,787 s on 16 vCPUs (AMD EPYC).", "anneals by molecular dynamics, and relaxations with a learned potential, and not DFT (175 atoms): 136 s on one shared H100.", "relaxations with a learned potential, and not DFT, 2 runs (175 to 180 atoms): 3 s each on one shared H100.", "rev-vdW-DF2 relaxation of a slab in our DFT code, 8 runs (175 to 180 atoms): 212 to 1,561 s each on 16 vCPUs (AMD EPYC, Intel Xeon).", "rev-vdW-DF2 single point on a slab in our DFT code, with a search for lower electronic states, 3 runs (175 to 180 atoms): 58 to 896 s each on 16 vCPUs (AMD EPYC).", "a search for a fragment's poses with the learned potential PET-MAD (105 atoms): 618 s on 16 vCPUs (AMD EPYC).", "a search for a fragment's poses among spectators with the learned potential PET-MAD (180 atoms): 1,009 s on 16 vCPUs (Intel Xeon).", "r²SCAN+rVV10 single point on a slab in our DFT code, with a search for lower electronic states, 2 runs (175 to 180 atoms): 311 to 775 s each on 16 vCPUs (AMD EPYC, Intel Xeon).", "optB88-vdW single point on a slab in our DFT code, with a search for lower electronic states, 2 runs (175 to 180 atoms): 114 to 117 s each on 16 vCPUs (AMD EPYC).", "RPBE single point on a slab in our DFT code, with a search for lower electronic states, 2 runs (175 to 180 atoms): 86 to 120 s each on 16 vCPUs (AMD EPYC, Intel Xeon).", "rev-vdW-DF2 force constants of an adsorbate by finite differences in our DFT code (180 atoms): 2,306 s on 16 vCPUs (Intel Xeon)."]}